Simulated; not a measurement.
{"formula": "Mg2Si2As3P", "space_group": "C2", "property": "Seebeck coefficient against doping and temperature", "of": {"carriers": "holes"}, "method": {"name": "Boltzmann equation at a constant relaxation time, on HSE06's bands with spin–orbit coupling, as our own script fitted them to its levels and r²SCAN's", "program": "The DFT code and BoltzTraP2 26.3.1"}, "notes": ["BoltzTraP2 interpolated the bands from 378 k-points that symmetry leaves distinct, and misses further points near the edges by about 2 meV.", "Each mass is that of one parabolic band with as many holes and the same conductivity or Seebeck coefficient.", "The values without an axis are for grains of all orientations side by side. In so low a symmetry the axes are the conductivity's principal ones, which are found anew at each doping and temperature.", "While one sign of carrier conducts, the coefficient depends on how the relaxation time changes with energy, and not on its length. The second set of values has scattering in proportion to the density of states, which in doped crystals missed measurements by more, nearly always falling short, and sometimes had the wrong sign.", "Doping only moves the Fermi level in the static crystal's bands, which is crude at 10²¹ per cm³. Phonon drag and polarons are left out, and whether the crystal can be so doped or so heated isn't calculated.", "The remaining notes are on the crystal's structure and ground state.", "The gap in r²SCAN is typically 20 to 30% too narrow, by our tests."], "caution": "Some of these results are doubtful; see the notes after them.", "values": {"net_doping_per_cm3": [1e+18, 1e+19, 1e+20, 1e+21], "seebeck_coefficient_microvolt_per_K": {"300 K": [384, 207, 117, 72], "600 K": [574, 383, 230, 119], "900 K": [687, 491, 306, 151]}, "seebeck_coefficient_with_scattering_by_density_of_states_microvolt_per_K": {"300 K": [294, 115, 13, -1], "600 K": [421, 228, 71, 8], "900 K": [519, 323, 142, 29]}, "seebeck_coefficient_by_axis_microvolt_per_K": {"best conducting": {"300 K": [365, 187, 97, 78], "600 K": [541, 351, 210, 127], "900 K": [683, 488, 315, 159]}, "second": {"300 K": [403, 227, 126, 75], "600 K": [601, 409, 242, 120], "900 K": [684, 485, 312, 150]}, "third": {"300 K": [402, 226, 134, 60], "600 K": [593, 401, 239, 106], "900 K": [696, 499, 291, 142]}}, "conductivity_over_relaxation_time_1e18_per_ohm_m_s": {"300 K": [0.068, 0.62, 4.7, 35], "600 K": [0.047, 0.46, 4.1, 30], "900 K": [0.035, 0.34, 3.2, 26]}, "conductivity_over_relaxation_time_by_axis_1e18_per_ohm_m_s": {"best conducting": {"300 K": [0.1, 0.91, 5.5, 41], "600 K": [0.058, 0.56, 4.5, 36], "900 K": [0.038, 0.38, 3.6, 30]}, "second": {"300 K": [0.05, 0.49, 4.4, 35], "600 K": [0.042, 0.42, 4.0, 30], "900 K": [0.033, 0.33, 3.1, 25]}, "third": {"300 K": [0.049, 0.47, 4.2, 29], "600 K": [0.042, 0.41, 3.9, 26], "900 K": [0.033, 0.32, 3.1, 22]}}, "undoped_seebeck_coefficient_microvolt_per_K": {"900 K": -369}, "undoped_seebeck_coefficient_with_scattering_by_density_of_states_microvolt_per_K": {"900 K": -798}, "undoped_seebeck_coefficient_by_axis_microvolt_per_K": {"best conducting": {"900 K": -318}, "second": {"900 K": -405}, "third": {"900 K": -385}}, "undoped_conductivity_over_relaxation_time_1e18_per_ohm_m_s": {"900 K": 5.5e-05}, "undoped_conductivity_over_relaxation_time_by_axis_1e18_per_ohm_m_s": {"best conducting": {"900 K": 5.5e-05}, "second": {"900 K": 5.4e-05}, "third": {"900 K": 5.4e-05}}, "undoped_carriers_of_each_sign_per_cm3": {"900 K": 510000000000000.0}, "fermi_level_below_the_valence_band_top_eV": {"300 K": [-0.05, 0.02, 0.13, 0.29], "600 K": [-0.18, -0.06, 0.08, 0.26], "900 K": [-0.37, -0.19, 0.0, 0.22]}, "conductivity_mass_in_electron_masses": {"300 K": [0.42, 0.45, 0.6, 0.81], "600 K": [0.59, 0.61, 0.69, 0.93], "900 K": [0.82, 0.82, 0.87, 1.1]}, "seebeck_mass_in_electron_masses": {"300 K": [0.42, 0.47, 0.94, 2.5], "600 K": [0.94, 0.98, 1.3, 2.2], "900 K": [1.5, 1.5, 1.7, 2.1]}, "highest_power_factor_over_relaxation_time_1e10_W_per_m_K2_s": {"300 K": 18, "600 K": 43, "900 K": 59}, "doping_at_that_power_factor_per_cm3": {"300 K": 1e+21, "600 K": 9e+20, "900 K": 9e+20}, "seebeck_coefficient_at_that_power_factor_microvolt_per_K": {"300 K": 72, "600 K": 123, "900 K": 156}, "with_a_coefficient_of_at_least_100_microvolt_per_K": {"highest_power_factor_over_relaxation_time_1e10_W_per_m_K2_s": {"300 K": 11}, "doping_at_that_power_factor_per_cm3": {"300 K": 3e+20}, "seebeck_coefficient_at_that_power_factor_microvolt_per_K": {"300 K": 100}}, "gap_of_these_bands_eV": 1.8}, "structure": {"cell": {"a": 12.021, "b": 5.885, "c": 5.848, "beta": 118.53}, "sites": [["Mg", "4c", 0.1212, 0, 0.8647], ["Si", "4c", 0.123, 0.4879, 0.3784], ["As", "2a", 0, 0.7034, 0], ["As", "4c", 0.2501, 0.7409, 0.7149], ["P", "2b", 0, 0.2853, 0.5]], "relaxed_in": "r²SCAN", "starting_structure": "a calculated one from the Open Quantum Materials Database"}, "ground_state": {"method": "r²SCAN", "program": "dft", "energy_above_hull_meV_per_atom": 2, "magnetic_order": "none"}, "notes_on_the_results": {"notes": ["The bands are r²SCAN's, corrected by a fit to HSE06's own levels at 53 k-points. Near the edges the fit misses a point that is left out of it by about 1 meV, on average.", "The bands have a gap of 1.80 eV, against a gap of 1.50 eV in r²SCAN with spin–orbit coupling.", "Within 0.3 eV of their top, the valence bands have maxima at Γ (one valley), at Γ (one valley, 0.25 eV lower), at a point near k = (0, 0.61, 0) (2 valleys, with one spin, 0.26 eV lower) and at a point near k = (0, 0.61, 0) (2 valleys, with one spin, 0.29 eV lower). Here k is in the reciprocal axes of the conventional cell. Valleys with a barrier of under 15 meV between them count as one. Where the coupling parts the spins, a valley that is named for a point may lie beside it.", "The undoped values hang on the gap, and the coefficient above all on the assumption that electrons and holes have the same relaxation time. At 900 K they hold only for a perfect crystal, since a real one's defects can outnumber so few carriers. At 900 K the coefficient can be tens of μV/K off, since the sums count no state over 18 kT from the Fermi level. At 300 and 600 K the gap is too wide for the sums to give them.", "The highest power factor is sought among the dopings of 10¹⁷ to 10²¹ per cm³ that give the coefficient the carriers' own sign, and leave the Fermi level within 0.5 eV of the gap. At 300 K it is still rising at one of those limits. At 300 K its coefficient is under 100 μV/K in size, so the carriers' own conduction of heat would leave a poor thermoelectric."], "on_the_method": {"known_error": "In our only tests with gaps over 1 eV in r²SCAN, on three oxides and TiCoSb, whose gaps reach 2.2 eV, it fell short of all 14 measured coefficients, typically by a third."}}, "run_times": {"this_property": ["r²SCAN+SOC single point with band energies, 5 runs (8 atoms, 60 k-points): from 11 s (bands at 5 k-points) to 45 s (bands at 172 k-points) on 16 vCPUs (AMD EPYC), summing to 2.1 min.", "Gaussian-process model of a hybrid's correction to the bands, 3 runs: 3 to 4 s each on 4 vCPUs (Intel Xeon), summing to 10 s.", "HSE06+SOC single point with band energies, 2 runs (8 atoms, 3×3×3 k-mesh, light settings): 2.1 min (bands at 19 k-points) and 2.8 min (bands at 24 k-points) on 16 vCPUs (AMD EPYC).", "BoltzTraP2, band interpolation and Boltzmann transport (8 atoms, 16 bands, 378 irreducible k-points): 42 s on 4 vCPUs (Intel Xeon).", "BoltzTraP2, band interpolation and search for valleys (8 atoms, 16 bands, 378 irreducible k-points): 26 s on 4 vCPUs (Intel Xeon).", "Together these used 2.0 vCPU-hours."]}}